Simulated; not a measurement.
{"formula": "Fe3Ni", "space_group": "P4/mmm", "property": "optical response and colour of a metal", "method": {"name": "r²SCAN", "program": "dft", "known_error": "In our tests on 21 metals, its reflectance near 633 nm missed the measured one by 4 percentage points in the median, but by 19 to 28 in copper, TiN and AuAl₂, and in an earlier test by 38 in VN."}, "notes": ["The spectrum is that of independent particles, without local fields or spin–orbit coupling. The free electrons' damping isn't calculated, but taken as 0.1 eV. The transitions between bands are smeared by 0.1 eV, and their lifetimes, which would smooth peaks and dips, are left out.", "A reflectance is a flat surface's at normal incidence, and the colour is that of its mirror reflection in daylight. They and ε are means over polarisations. The film is free-standing and has that mean ε, and the sunlight is AM1.5G. The sphere is far smaller than the wavelength, and a value for a range is a mean over photon energy.", "These are the figures of the magnetic order that is given, and can change much with that order. The plasma energy and colour can be far off if the moments are false.", "The lowest plasmon is taken as the first energy at which ε₁ rises through zero with an ε₂ under 2, or under 5 if that zero is sharp. The strongest peak of energy loss can lie far higher. Over 8 eV ε₁ often grazes zero, so the plasmon can be many eV wide, and another zero could have counted. Its energy hasn't been tested against measurement.", "The remaining notes are on the crystal's structure and ground state.", "r²SCAN puts the magnetic metals Cr, Fe and Co too low in energy beside many of their compounds, so one that has been made can seem unstable, most of all where that element is among its competing phases.", "r²SCAN can give a metal moments that are too large, or that the real one lacks, and can choose the wrong order."], "caution": "The crystal's structure or ground state is in some doubt; see the notes after the results.", "structure": {"cell": {"a": 2.498, "c": 7.431}, "sites": [["Fe", "1a", 0, 0, 0], ["Fe", "2h", 0.5, 0.5, 0.2623], ["Ni", "1b", 0, 0, 0.5]], "relaxed_in": "r²SCAN", "starting_structure": "a calculated one from the Alexandria database"}, "values": {"unscreened_plasma_energy_of_free_electrons_eV": 6.67, "least_unscreened_plasma_energy_over_polarisations_eV": 6.08, "polarisation_of_plasmon_and_onset": "across c", "lowest_plasmon_eV": 12.09, "interband_onset_eV": null, "reflectance_percent": {"450 nm": 58, "550 nm": 61, "633 nm": 57, "650 nm": 58}, "permittivity_at_633_nm": {"ε1": -1.9, "ε2": 23}, "interband_ε2": {"0.5 eV": 31, "0.75 eV": 23, "1 eV": 17, "1.25 eV": 21, "1.5 eV": 25, "2 eV": 23, "3 eV": 14, "5 eV": 5.7}, "plasmonic_quality_−ε1/ε2_at_633_nm": 0.08, "colour_CIELAB": {"L*": 81, "a*": -2, "b*": 2, "C*": 2}, "sunlight_absorbed_by_an_opaque_piece_percent": 36, "daylight_through_a_10_nm_film_percent": 19, "width_of_hyperbolic_range_eV": 0.0, "absorption_of_a_small_sphere_in_water_um2_per_um3": {"400 to 700 nm": 14, "700 to 1350 nm": 5.4}, "mean_interband_ε2_from_800_to_2500_nm": 23}, "ground_state": {"method": "r²SCAN", "program": "dft", "energy_above_hull_meV_per_atom": 42, "magnetic_order": "ferromagnetic"}, "notes_on_the_results": {"notes": ["The free electrons' plasma energy is 6.67 eV (6.9 across c and 6.1 along c). The plasmon is given for light polarised across c, where the crystal conducts best. That polarisation's ε₁ first rises through zero at 1.21 eV, but with an ε₂ of 19 that is too damped to count as a plasmon. The lowest zero that is sharp, or has little loss, is the plasmon at 12.09 eV.", "Up to 8 eV, the mean ε₂ of the transitions between bands has local peaks of 26 at 1.4 eV and 5.0 at 7.7 eV. For light polarised across c, the ε₂ of the transitions between bands is already over 1 at 0.3 eV, the lowest energy that is looked at, so no onset is given. A clear window, in which it stays under 1 just above the plasmon, is looked for only where the plasmon lies under 5 eV.", "At 633 nm, depending on the polarisation, it reflects 60% across c and 52% along c, a contrast of 8 points.", "The absorption of a small sphere of it in water has no strong, clear peak between 0.5 and 5 eV, but rises to 94 μm² per μm³ by 5 eV. The sphere's plasmon needs ε₁ near −3.5 and a small ε₂.", "From 1.21 eV to 1.45 eV, ε₁ is negative for one polarisation and positive for another, and that is the widest of several such stretches. But to count as hyperbolic it has to be larger in size than ε₂ in both, and no such range is 0.05 eV wide. Within that stretch it comes nearest at 1.28 eV, where ε is 3.6 + 24i across c and −21 + 27i along c.", "The remaining notes are on the crystal's structure and ground state.", "Another structure of this formula, one built by analogy with a form of Fe₃Co, in space group P4/mmm too but with its atoms arranged differently, lies 18 meV per atom below the crystal."]}, "run_times": {"this_property": ["r²SCAN single point with independent-particle optics (4 atoms, 4,332 k-points, 2,166-point k-mesh for the optics, 76 bands, k·p interpolation between the k-points, spin-polarised): 4.6 min on 4 vCPUs (Intel Xeon)."]}}